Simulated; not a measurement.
{"series": "Ions by the loss of OSiMe3 from MH2(OSiMe3), in the gas", "what_changes": "the central atom, M", "about": "These values are gathered from the members' own records, and the series may have further members that aren't given here. A pair of members is compared in the methods that have both. The methods disagree on it if two put it in opposite orders, each by more than any stated margin, and it's otherwise too close to tell if one is within that margin. Signs are counted likewise. A percentage is null where the mean size is within the margin. Agreement between methods doesn't show that they're right.", "quantities": [{"quantity": "the threshold at 0 K of dissociative attachment, with the electron on what is lost, in eV", "methods_and_checks": ["A threshold is the least energy that an electron has to bring for the parts at rest, with no barrier or resonance calculated, and a negative one means that the step gives out energy. Single points in PySCF, in a triple-zeta basis with diffuse functions (quadruple zeta for CCSD(T)), on ωB97X-D3(BJ) structures, with a shared spin–orbit shift and, unless the value is vertical, zero-point energy. A member may never have been made. Each ion has the lowest form that any start reached. Other isomers weren't searched for, and may lie lower. Thresholds of attachment aren't checked against measurements."], "members": [{"member": "e⁻ + BH2(OSiMe3) → BH2 + OSiMe3⁻", "ωB97M-V": 3.68, "PBE0-D3(BJ)": 3.63, "r²SCAN-D4": 3.46, "B2GP-PLYP-D3(BJ)": 3.57, "CCSD(T)": 3.54}, {"member": "e⁻ + AlH2(OSiMe3) → AlH2 + OSiMe3⁻", "ωB97M-V": 2.93, "PBE0-D3(BJ)": 2.77, "r²SCAN-D4": 2.74, "B2GP-PLYP-D3(BJ)": 2.9, "CCSD(T)": 2.85}, {"member": "e⁻ + GaH2(OSiMe3) → GaH2 + OSiMe3⁻", "ωB97M-V": 1.83, "PBE0-D3(BJ)": 1.83, "r²SCAN-D4": 1.78, "B2GP-PLYP-D3(BJ)": 1.94, "CCSD(T)": 1.87}, {"member": "e⁻ + InH2(OSiMe3) → InH2 + OSiMe3⁻", "ωB97M-V": 1.22, "PBE0-D3(BJ)": 1.2, "r²SCAN-D4": 1.14, "B2GP-PLYP-D3(BJ)": 1.29, "CCSD(T)": 1.22}, {"member": "e⁻ + SiH2(OSiMe3) → SiH2 + OSiMe3⁻", "ωB97M-V": 1.46, "PBE0-D3(BJ)": 1.8, "r²SCAN-D4": 1.87, "B2GP-PLYP-D3(BJ)": 1.68, "CCSD(T)": 1.49}, {"member": "e⁻ + PH2(OSiMe3) → PH2 + OSiMe3⁻", "ωB97M-V": 1.1, "PBE0-D3(BJ)": 1.06, "r²SCAN-D4": 0.89, "B2GP-PLYP-D3(BJ)": 1.01, "CCSD(T)": 0.94}, {"member": "e⁻ + AsH2(OSiMe3) → AsH2 + OSiMe3⁻", "ωB97M-V": 0.51, "PBE0-D3(BJ)": 0.56, "r²SCAN-D4": 0.43, "B2GP-PLYP-D3(BJ)": 0.54, "CCSD(T)": 0.45}, {"member": "e⁻ + SbH2(OSiMe3) → SbH2 + OSiMe3⁻", "ωB97M-V": 0.48, "PBE0-D3(BJ)": 0.53, "r²SCAN-D4": 0.43, "B2GP-PLYP-D3(BJ)": 0.54, "CCSD(T)": 0.47}], "agreement": {"margin": 0.05, "all methods": {"on_each_member's_sign": {"agree": 8, "disagree": 0}, "on_each_pair's_order": {"agree": 26, "disagree": 1, "too_close_to_tell": 1}}, "PBE0-D3(BJ) against ωB97M-V": {"on_each_member's_sign": {"agree": 8, "disagree": 0}, "on_each_pair's_order": {"agree": 26, "disagree": 0, "too_close_to_tell": 2}, "mean_difference": 0.0212, "mean_absolute_difference_as_percent_of_the_mean_size": 5.4, "mean_absolute_difference_in_changes_between_members_as_percent_of_their_mean_size": 11.6}, "r²SCAN-D4 against ωB97M-V": {"on_each_member's_sign": {"agree": 8, "disagree": 0}, "on_each_pair's_order": {"agree": 26, "disagree": 1, "too_close_to_tell": 1}, "mean_difference": -0.0588, "mean_absolute_difference_as_percent_of_the_mean_size": 9.8, "mean_absolute_difference_in_changes_between_members_as_percent_of_their_mean_size": 15.2}, "B2GP-PLYP-D3(BJ) against ωB97M-V": {"on_each_member's_sign": {"agree": 8, "disagree": 0}, "on_each_pair's_order": {"agree": 27, "disagree": 0, "too_close_to_tell": 1}, "mean_difference": 0.0325, "mean_absolute_difference_as_percent_of_the_mean_size": 5.5, "mean_absolute_difference_in_changes_between_members_as_percent_of_their_mean_size": 9.9}, "CCSD(T) against ωB97M-V": {"on_each_member's_sign": {"agree": 8, "disagree": 0}, "on_each_pair's_order": {"agree": 27, "disagree": 0, "too_close_to_tell": 1}, "mean_difference": -0.0475, "mean_absolute_difference_as_percent_of_the_mean_size": 3.9, "mean_absolute_difference_in_changes_between_members_as_percent_of_their_mean_size": 6.9}}}, {"quantity": "the threshold at 0 K of dissociative ionisation, in eV", "methods_and_checks": ["A threshold is the least energy that an electron has to bring for the parts at rest, with no barrier or resonance calculated, and a negative one means that the step gives out energy. Single points in PySCF, in a triple-zeta basis with diffuse functions (quadruple zeta for CCSD(T)), on ωB97X-D3(BJ) structures, with a shared spin–orbit shift and, unless the value is vertical, zero-point energy. A member may never have been made. Each ion has the lowest form that any start reached. Other isomers weren't searched for, and may lie lower. The check that follows covers only the members that are marked as within it. On 16 measured thresholds of dissociative ionisation (of halomethanes, three hydrides and three carbonyls), ωB97M-V is off by a mean of 0.25 eV (2.1%), which passes the limit of 3% that was set beforehand, as do its trends."], "members": [{"member": "e⁻ + BH2(OSiMe3) → BH2⁺ + OSiMe3 + 2 e⁻", "ωB97M-V": 14.74, "PBE0-D3(BJ)": 14.79, "r²SCAN-D4": 14.78, "B2GP-PLYP-D3(BJ)": 14.74, "CCSD(T)": 14.8}, {"member": "e⁻ + AlH2(OSiMe3) → AlH2⁺ + OSiMe3 + 2 e⁻", "ωB97M-V": 12.79, "PBE0-D3(BJ)": 12.73, "r²SCAN-D4": 12.79, "B2GP-PLYP-D3(BJ)": 12.92, "CCSD(T)": 12.99}, {"member": "e⁻ + GaH2(OSiMe3) → GaH2⁺ + OSiMe3 + 2 e⁻", "ωB97M-V": 11.68, "PBE0-D3(BJ)": 11.61, "r²SCAN-D4": 11.71, "B2GP-PLYP-D3(BJ)": 11.85, "CCSD(T)": 11.92}, {"member": "e⁻ + InH2(OSiMe3) → InH2⁺ + OSiMe3 + 2 e⁻", "ωB97M-V": 10.77, "PBE0-D3(BJ)": 10.64, "r²SCAN-D4": 10.71, "B2GP-PLYP-D3(BJ)": 10.89, "CCSD(T)": 10.95}, {"member": "e⁻ + SiH2(OSiMe3) → SiH2⁺ + OSiMe3 + 2 e⁻", "ωB97M-V": 13.4, "PBE0-D3(BJ)": 13.47, "r²SCAN-D4": 13.51, "B2GP-PLYP-D3(BJ)": 13.55, "CCSD(T)": 13.64}, {"member": "e⁻ + PH2(OSiMe3) → PH2⁺ + OSiMe3 + 2 e⁻", "ωB97M-V": 13.67, "PBE0-D3(BJ)": 13.79, "r²SCAN-D4": 13.82, "B2GP-PLYP-D3(BJ)": 13.77, "CCSD(T)": 13.78}, {"member": "e⁻ + AsH2(OSiMe3) → AsH2⁺ + OSiMe3 + 2 e⁻", "ωB97M-V": 12.71, "PBE0-D3(BJ)": 12.79, "r²SCAN-D4": 12.87, "B2GP-PLYP-D3(BJ)": 12.85, "CCSD(T)": 12.85}, {"member": "e⁻ + SbH2(OSiMe3) → SbH2⁺ + OSiMe3 + 2 e⁻", "ωB97M-V": 12.01, "PBE0-D3(BJ)": 12.0, "r²SCAN-D4": 12.07, "B2GP-PLYP-D3(BJ)": 12.11, "CCSD(T)": 12.11}], "agreement": {"margin": 0.05, "all methods": {"on_each_member's_sign": {"agree": 8, "disagree": 0}, "on_each_pair's_order": {"agree": 27, "disagree": 1}}, "PBE0-D3(BJ) against ωB97M-V": {"on_each_member's_sign": {"agree": 8, "disagree": 0}, "on_each_pair's_order": {"agree": 27, "disagree": 1}, "mean_difference": 0.00625, "mean_absolute_difference_as_percent_of_the_mean_size": 0.6, "mean_absolute_difference_in_changes_between_members_as_percent_of_their_mean_size": 7.0}, "r²SCAN-D4 against ωB97M-V": {"on_each_member's_sign": {"agree": 8, "disagree": 0}, "on_each_pair's_order": {"agree": 27, "disagree": 1}, "mean_difference": 0.0613, "mean_absolute_difference_as_percent_of_the_mean_size": 0.6, "mean_absolute_difference_in_changes_between_members_as_percent_of_their_mean_size": 6.1}, "B2GP-PLYP-D3(BJ) against ωB97M-V": {"on_each_member's_sign": {"agree": 8, "disagree": 0}, "on_each_pair's_order": {"agree": 28, "disagree": 0}, "mean_difference": 0.114, "mean_absolute_difference_as_percent_of_the_mean_size": 0.9, "mean_absolute_difference_in_changes_between_members_as_percent_of_their_mean_size": 3.7}, "CCSD(T) against ωB97M-V": {"on_each_member's_sign": {"agree": 8, "disagree": 0}, "on_each_pair's_order": {"agree": 28, "disagree": 0}, "mean_difference": 0.159, "mean_absolute_difference_as_percent_of_the_mean_size": 1.2, "mean_absolute_difference_in_changes_between_members_as_percent_of_their_mean_size": 5.4}}}, {"quantity": "the threshold at 0 K of dissociative attachment, with the electron on what remains, in eV", "methods_and_checks": ["A threshold is the least energy that an electron has to bring for the parts at rest, with no barrier or resonance calculated, and a negative one means that the step gives out energy. Single points in PySCF, in a triple-zeta basis with diffuse functions (quadruple zeta for CCSD(T)), on ωB97X-D3(BJ) structures, with a shared spin–orbit shift and, unless the value is vertical, zero-point energy. A member may never have been made. Each ion has the lowest form that any start reached. Other isomers weren't searched for, and may lie lower. Thresholds of attachment aren't checked against measurements."], "members": [{"member": "e⁻ + BH2(OSiMe3) → BH2⁻ + OSiMe3", "note": "The singlet of BH2⁻ lies too close to its triplet to be sure of its spin.", "ωB97M-V": 6.31, "PBE0-D3(BJ)": 5.96, "r²SCAN-D4": 5.75, "B2GP-PLYP-D3(BJ)": 6.39, "CCSD(T)": 6.33}, {"member": "e⁻ + AlH2(OSiMe3) → AlH2⁻ + OSiMe3", "ωB97M-V": 4.71, "PBE0-D3(BJ)": 4.51, "r²SCAN-D4": 4.58, "B2GP-PLYP-D3(BJ)": 4.93, "CCSD(T)": 4.78}, {"member": "e⁻ + GaH2(OSiMe3) → GaH2⁻ + OSiMe3", "ωB97M-V": 3.54, "PBE0-D3(BJ)": 3.45, "r²SCAN-D4": 3.45, "B2GP-PLYP-D3(BJ)": 3.83, "CCSD(T)": 3.73}, {"member": "e⁻ + InH2(OSiMe3) → InH2⁻ + OSiMe3", "ωB97M-V": 2.76, "PBE0-D3(BJ)": 2.62, "r²SCAN-D4": 2.6, "B2GP-PLYP-D3(BJ)": 2.92, "CCSD(T)": 2.86}, {"member": "e⁻ + SiH2(OSiMe3) → SiH2⁻ + OSiMe3", "ωB97M-V": 3.38, "PBE0-D3(BJ)": 3.29, "r²SCAN-D4": 3.26, "B2GP-PLYP-D3(BJ)": 3.62, "CCSD(T)": 3.47}, {"member": "e⁻ + PH2(OSiMe3) → PH2⁻ + OSiMe3", "ωB97M-V": 2.76, "PBE0-D3(BJ)": 2.66, "r²SCAN-D4": 2.54, "B2GP-PLYP-D3(BJ)": 2.87, "CCSD(T)": 2.78}, {"member": "e⁻ + AsH2(OSiMe3) → AsH2⁻ + OSiMe3", "ωB97M-V": 2.21, "PBE0-D3(BJ)": 2.13, "r²SCAN-D4": 2.04, "B2GP-PLYP-D3(BJ)": 2.37, "CCSD(T)": 2.28}, {"member": "e⁻ + SbH2(OSiMe3) → SbH2⁻ + OSiMe3", "ωB97M-V": 2.06, "PBE0-D3(BJ)": 1.97, "r²SCAN-D4": 1.92, "B2GP-PLYP-D3(BJ)": 2.25, "CCSD(T)": 2.19}], "agreement": {"margin": 0.05, "all methods": {"on_each_member's_sign": {"agree": 8, "disagree": 0}, "on_each_pair's_order": {"agree": 27, "disagree": 0, "too_close_to_tell": 1}}, "PBE0-D3(BJ) against ωB97M-V": {"on_each_member's_sign": {"agree": 8, "disagree": 0}, "on_each_pair's_order": {"agree": 27, "disagree": 0, "too_close_to_tell": 1}, "mean_difference": -0.142, "mean_absolute_difference_as_percent_of_the_mean_size": 4.1, "mean_absolute_difference_in_changes_between_members_as_percent_of_their_mean_size": 5.8}, "r²SCAN-D4 against ωB97M-V": {"on_each_member's_sign": {"agree": 8, "disagree": 0}, "on_each_pair's_order": {"agree": 27, "disagree": 0, "too_close_to_tell": 1}, "mean_difference": -0.199, "mean_absolute_difference_as_percent_of_the_mean_size": 5.7, "mean_absolute_difference_in_changes_between_members_as_percent_of_their_mean_size": 8.7}, "B2GP-PLYP-D3(BJ) against ωB97M-V": {"on_each_member's_sign": {"agree": 8, "disagree": 0}, "on_each_pair's_order": {"agree": 27, "disagree": 0, "too_close_to_tell": 1}, "mean_difference": 0.181, "mean_absolute_difference_as_percent_of_the_mean_size": 5.2, "mean_absolute_difference_in_changes_between_members_as_percent_of_their_mean_size": 5.2}, "CCSD(T) against ωB97M-V": {"on_each_member's_sign": {"agree": 8, "disagree": 0}, "on_each_pair's_order": {"agree": 27, "disagree": 0, "too_close_to_tell": 1}, "mean_difference": 0.0863, "mean_absolute_difference_as_percent_of_the_mean_size": 2.5, "mean_absolute_difference_in_changes_between_members_as_percent_of_their_mean_size": 4.1}}}]}